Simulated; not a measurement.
{"formula": "Rb3PbMg2F9", "space_group": "P-3m1", "property": "band gap", "method": {"name": "HSE06, without phonons or spin–orbit coupling, but for the values that name the coupling", "program": "dft", "known_error": "In our tests on ten halides of Tl or Pb, HSE06 without spin–orbit coupling missed the measured gap by 0.3 eV on average, either way."}, "notes": ["The change that spin–orbit coupling makes to the gap is from HSE06 made self-consistent with it.", "In our tests on five halides of Tl or Pb, HSE06's gap with the coupling was 0.4 to 1.0 eV narrower than the measured one."], "structure": {"cell": {"a": 6.004, "c": 7.554}, "sites": [["Rb", "1a", 0, 0, 0], ["Rb", "2d", "1/3", "2/3", 0.3214], ["Pb", "1b", 0, 0, 0.5], ["Mg", "2d", "1/3", "2/3", 0.8545], ["F", "3e", 0.5, 0, 0], ["F", "6i", 0.1807, 0.8193, 0.6976]], "relaxed_in": "r²SCAN", "starting_structure": "a calculated one from the Alexandria database"}, "values": {"band_gap_eV": 6.69, "gap_type": "indirect", "valence_top_at": "K", "conduction_bottom_at": "M", "least_direct_gap_eV": 6.74, "least_direct_gap_at": "M", "band_gap_with_spin_orbit_eV": 5.86, "least_direct_gap_with_spin_orbit_eV": 6.11}, "ground_state": {"method": "r²SCAN", "program": "dft", "energy_above_hull_meV_per_atom": 22, "band_gap_eV": 5.83, "band_gap_with_spin_orbit_eV": 4.97, "magnetic_order": "none"}, "run_times": {"this_property": ["HSE06 single point with band energies, 2 runs (15 atoms, 18 k-points): 9 s (bands at 1 k-point) and 14 s (bands at 2 k-points) on 16 vCPUs (Intel Xeon).", "HSE06+SOC single point with band energies (15 atoms, 18 k-points, bands at 1 k-point): 66 s on 16 vCPUs (Intel Xeon).", "Together these used 24 vCPU-minutes."]}}